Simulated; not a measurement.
{"material": "amorphous Si₀.₉Dy₀.₁O₁.₉₅ on monolayer WS₂", "family": "amorphous insulators on monolayer channels", "design": {"channel": "WS2", "host": "Si", "guest": "Dy", "share": 0.1, "nitrogen": 0}, "what": "one periodic stack of amorphous Si₀.₉Dy₀.₁O₁.₉₅ and monolayer WS₂, with two interfaces", "formula": "Dy4W12H8O86S24Si38", "method": "A stack is periodic, with one perfect trigonal prismatic sheet of 12 formula units between the two faces of a film of the insulator. The film was melted and quenched alone by the learned potential PET-MAD, with every mass set to 25 u, and four hydrogens on each face, which extra anions balance (two H₂O in an oxide). Restraints kept it within 21 Å, the anions apart, and each hydrogen on an anion near its face. That potential, with D3's dispersion, laid the sheet on the film and set the stack's height. Then r²SCAN+rVV10 relaxed its atoms for up to about eight steps at Γ, and r²SCAN at one other k-point lined up the sheet and the film's middle by the potentials at their atoms. The insulator's edges are medians over 6 cells of the glass alone, which PET-MAD quenched and r²SCAN relaxed. They are from PBE0 with 1/ε∞ of exact exchange, in one snapshot of PET-MAD's zero-point and 300 K vibrations. The sheet is cut from the 2H crystal, as r²SCAN+rVV10 relaxes that. Its edges are the free sheet's in HSE06, each moved as spin–orbit coupling moves r²SCAN's. The code is our DFT code, but for the crystal, the spin–orbit shifts and the glass's ε∞, which are VASP's.", "check_against_measurements": {"summary": "This method failed its check, against 20 barriers for holes by photoemission on MoS₂ and WS₂ of one or more layers. A change of insulator was 1.31 eV off (root mean square), where 0.5 was allowed and predicting no change gives 1.28. The values were 1.0 eV off, and the worst, one each of TiO₂ and ZnO, 2.5 eV. Three changes of channel on silica were 0.95 eV off, against 0.57. Six conduction edges by internal photoemission were from 0.4 eV too low to 1.4 eV too high. These figures are from before hydrogen was tethered to the anions in the melt. The channel's gap, which the barrier for electrons subtracts, is unchecked, as are the density, the permittivity and the bonds.", "properties": {}}, "known_limit": "Where our DFT code holds a lanthanide's 4f shell in the core, it uses pslibrary's PAW files with an added f projector. That projector was set by agreement with VASP, so a repeat in VASP isn't wholly independent.", "caveats": ["The barriers rest on the dipoles of the film's faces, which the potential and the assumed amount of hydrogen set, and the standard errors leave that out. The potential feels no long-range field, and nothing keeps a film unpolarised. So a stack's barriers are for the film's middle, between faces whose own can differ by 2 eV. An insulator that is grown on a sheet may meet it quite differently, and its screening of the sheet's gap isn't included.", "A stack has a gap if r²SCAN gives it over 0.3 eV at its one k-point. The others are averaged in, and the mean is unsound if they are the majority.", "The learned potential treated Dy as Y. DFT has Dy with its 4f shell in the core, so the edges leave out any 4f levels.", "By our own rule, a cell is partly crystallised if its cations' strongest Bragg peak is over half a perfect crystal's. Glassy ones have 0.15 to 0.4 of it, and some lie between.", "The hybrid's gaps of these glasses can miss those of real films by about 2 eV either way. Silica's is 9.9 eV against a measured 8.9 (Afanas'ev and Stesmans, 2000).", "The quick quench leaves defects in some films, such as molecules of water, or silicon with under four anions."], "against_photoemission": "This very pair wasn't compared. In the check's SiO₂ on monolayer WS₂, the barrier for holes is 0.97 eV above one group's measured value. In the check's SiO₂ on multilayer WS₂, the insulator's conduction edge over the channel's valence edge is 0.59 eV above one group's measured value, and the barrier for holes is 0.85 eV above one group's measured value. This design may miss by another amount.", "this_stack": {"electron_barrier_ev": 2.799, "hole_barrier_ev": 3.978, "r2scan_gap_at_one_k_point_ev": 2.476}, "mean_of_all_stacks": {"electron_barrier_ev": 2.61, "hole_barrier_ev": 4.168, "percent_with_a_gap": 100.0}, "partly_crystallised": false, "strongest_bragg_peak_of_the_cations": 0.199, "closest_pair_across_without_hydrogen": {"atoms": "S–O", "angstrom": 3.02}, "hydrogens_on_no_anion": 0, "oxygens_with_two_or_more_hydrogens": 1, "silicons_with_under_four_anions": 0, "quench_ps": 13.8, "structure_from_learned_potential": {"lattice_angstrom": [[10.97, 0.0, 0.0], [-5.485, 9.5, 0.0], [0.0, 0.0, 28.846]], "sites_fractional": [["W", 0.152, 0.6543, 0.0425], ["S", 0.8182, 0.3204, 0.9879], ["S", 0.8185, 0.3217, 0.0962], ["W", 0.3189, 0.9879, 0.0426], ["S", 0.9858, 0.6552, 0.9881], ["S", 0.9844, 0.654, 0.0963], ["W", 0.1516, 0.1544, 0.0422], ["S", 0.8189, 0.8212, 0.9882], ["S", 0.8183, 0.8211, 0.0964], ["W", 0.3185, 0.4886, 0.0425], ["S", 0.9853, 0.1546, 0.988], ["S", 0.9854, 0.1554, 0.096], ["W", 0.4857, 0.8211, 0.0427], ["S", 0.1521, 0.4884, 0.9882], ["S", 0.1518, 0.4878, 0.0965], ["W", 0.4842, 0.3198, 0.0415], ["S", 0.1525, 0.9878, 0.9885], ["S", 0.1518, 0.9885, 0.0966], ["W", 0.6516, 0.6544, 0.0422], ["S", 0.3172, 0.3217, 0.9884], ["S", 0.3189, 0.3209, 0.0961], ["W", 0.8187, 0.9878, 0.0422], ["S", 0.4856, 0.6551, 0.9883], ["S", 0.4863, 0.6547, 0.0967], ["W", 0.6519, 0.154, 0.0425], ["S", 0.3193, 0.8214, 0.9886], ["S", 0.3192, 0.8218, 0.0968], ["W", 0.8187, 0.4877, 0.0419], ["S", 0.4856, 0.1523, 0.9883], ["S", 0.4854, 0.1556, 0.0963], ["W", 0.9853, 0.821, 0.0424], ["S", 0.6516, 0.4876, 0.9876], ["S", 0.6496, 0.4854, 0.0949], ["W", 0.9858, 0.3218, 0.0422], ["S", 0.6517, 0.9874, 0.9883], ["S", 0.6532, 0.9886, 0.0962], ["Si", 0.8584, 0.778, 0.8198], ["O", 0.8143, 0.5699, 0.4301], ["O", 0.1187, 0.0331, 0.5696], ["O", 0.8082, 0.6465, 0.3433], ["O", 0.6594, 0.5539, 0.7046], ["Si", 0.785, 0.0134, 0.5464], ["O", 0.2001, 0.2967, 0.5742], ["O", 0.9409, 0.6566, 0.264], ["Si", 0.336, 0.5432, 0.697], ["O", 0.7121, 0.7133, 0.6241], ["Si", 0.357, 0.2021, 0.7479], ["Si", 0.6297, 0.4394, 0.2098], ["Si", 0.0677, 0.2926, 0.5478], ["O", 0.1016, 0.0856, 0.4327], ["Dy", 0.519, 0.74, 0.39], ["Si", 0.6282, 0.8559, 0.8091], ["O", 0.7156, 0.0258, 0.5931], ["O", 0.0298, 0.4528, 0.3632], ["Si", 0.1765, 0.8903, 0.7946], ["O", 0.7697, 0.8563, 0.5478], ["O", 0.2234, 0.3975, 0.6759], ["Si", 0.9875, 0.9269, 0.4497], ["O", 0.7649, 0.5823, 0.1842], ["Si", 0.9076, 0.1303, 0.3126], ["O", 0.8611, 0.8312, 0.2284], ["O", 0.2543, 0.2392, 0.7224], ["O", 0.0012, 0.5126, 0.4649], ["O", 0.4164, 0.2311, 0.8994], ["O", 0.0379, 0.1227, 0.8269], ["Si", 0.5021, 0.2969, 0.6104], ["O", 0.3877, 0.7895, 0.5908], ["Si", 0.8384, 0.4488, 0.4496], ["Si", 0.8605, 0.346, 0.3577], ["O", 0.9852, 0.091, 0.3524], ["Si", 0.417, 0.657, 0.7846], ["O", 0.0038, 0.081, 0.735], ["O", 0.0888, 0.1366, 0.649], ["O", 0.3909, 0.4227, 0.2899], ["O", 0.8309, 0.4671, 0.5784], ["Dy", 0.558, 0.8786, 0.6363], ["Dy", 0.6662, 0.4337, 0.7621], ["O", 0.1104, 0.6221, 0.5919], ["O", 0.8402, 0.9204, 0.4598], ["Dy", 0.4249, 0.1338, 0.8417], ["O", 0.3607, 0.5846, 0.2452], ["O", 0.522, 0.4458, 0.6271], ["O", 0.2647, 0.6434, 0.7052], ["O", 0.5434, 0.0383, 0.1918], ["O", 0.7032, 0.5869, 0.5411], ["O", 0.3981, 0.5357, 0.7489], ["O", 0.4833, 0.6382, 0.667], ["O", 0.7912, 0.3341, 0.4078], ["O", 0.4473, 0.3043, 0.7909], ["Si", 0.8336, 0.6767, 0.2298], ["O", 0.4833, 0.4409, 0.2022], ["O", 0.2588, 0.6276, 0.7947], ["O", 0.6511, 0.2258, 0.8183], ["O", 0.9457, 0.4604, 0.6562], ["O", 0.1291, 0.388, 0.5009], ["O", 0.5546, 0.3158, 0.5574], ["O", 0.5287, 0.8179, 0.7629], ["Si", 0.0446, 0.2547, 0.223], ["O", 0.1564, 0.7724, 0.7564], ["O", 0.8569, 0.2235, 0.8709], ["Si", 0.4077, 0.5807, 0.2998], ["O", 0.0181, 0.8644, 0.8026], ["O", 0.3003, 0.5653, 0.3437], ["O", 0.0241, 0.2528, 0.279], ["O", 0.7547, 0.3053, 0.7159], ["Si", 0.8022, 0.6814, 0.3978], ["O", 0.339, 0.1845, 0.6179], ["O", 0.9443, 0.7689, 0.5755], ["Si", 0.3585, 0.4345, 0.2343], ["O", 0.9519, 0.8243, 0.4055], ["O", 0.657, 0.675, 0.4081], ["O", 0.7382, 0.3853, 0.4939], ["Si", 0.1675, 0.6336, 0.7499], ["O", 0.0095, 0.4969, 0.7447], ["Si", 0.8192, 0.9547, 0.228], ["O", 0.807, 0.9951, 0.2814], ["Si", 0.9692, 0.4762, 0.601], ["O", 0.6383, 0.9824, 0.8402], ["O", 0.6382, 0.3041, 0.2087], ["O", 0.2419, 0.5707, 0.4284], ["O", 0.9905, 0.353, 0.5801], ["O", 0.4917, 0.2173, 0.7176], ["O", 0.7968, 0.8912, 0.7967], ["O", 0.5257, 0.6947, 0.8298], ["O", 0.6432, 0.9473, 0.4124], ["O", 0.6036, 0.2535, 0.6378], ["O", 0.845, 0.8001, 0.8748], ["O", 0.9805, 0.2676, 0.7019], ["Si", 0.7692, 0.0177, 0.4489], ["O", 0.9547, 0.0922, 0.2054], ["Si", 0.0822, 0.8861, 0.5476], ["Si", 0.1869, 0.1645, 0.604], ["O", 0.0454, 0.8802, 0.493], ["O", 0.6777, 0.8972, 0.1991], ["Si", 0.7084, 0.4406, 0.542], ["O", 0.1655, 0.3255, 0.3928], ["O", 0.9505, 0.1314, 0.5379], ["O", 0.8079, 0.4156, 0.3181], ["O", 0.2754, 0.0455, 0.7703], ["O", 0.9945, 0.3531, 0.197], ["O", 0.5738, 0.0333, 0.6857], ["O", 0.7106, 0.0307, 0.4994], ["Si", 0.9272, 0.3776, 0.7036], ["O", 0.8341, 0.1449, 0.7852], ["Si", 0.7819, 0.7311, 0.5717], ["Si", 0.2459, 0.7362, 0.5629], ["Si", 0.0402, 0.1667, 0.4027], ["O", 0.2456, 0.6645, 0.5123], ["O", 0.2148, 0.8631, 0.5521], ["Si", 0.1532, 0.534, 0.4788], ["Si", 0.9327, 0.073, 0.7828], ["O", 0.5472, 0.7125, 0.3178], ["O", 0.9076, 0.1641, 0.4293], ["Si", 0.8168, 0.5578, 0.3021], ["Si", 0.7433, 0.1536, 0.8288], ["Si", 0.6026, 0.5848, 0.658], ["O", 0.6922, 0.5408, 0.263], ["Si", 0.109, 0.2249, 0.6968], ["O", 0.7694, 0.6217, 0.8025], ["O", 0.2107, 0.3175, 0.2122], ["Si", 0.6037, 0.1887, 0.6878], ["O", 0.8194, 0.1946, 0.3372], ["Si", 0.1777, 0.4737, 0.3811], ["O", 0.2641, 0.9086, 0.8404], ["H", 0.6259, 0.9501, 0.1984], ["H", 0.8991, 0.3333, 0.2013], ["H", 0.5761, 0.1391, 0.1993], ["H", 0.4429, 0.9881, 0.1954], ["H", 0.8315, 0.2496, 0.8997], ["H", 0.3906, 0.2851, 0.9189], ["H", 0.0102, 0.159, 0.8529], ["H", 0.778, 0.719, 0.892]]}, "structure_after_r2scan": {"lattice_angstrom": [[10.97, 0.0, 0.0], [-5.485, 9.5, 0.0], [0.0, 0.0, 28.846]], "sites_fractional": [["W", 0.1255, 0.6226, 0.0396], ["S", 0.792, 0.2891, 0.9853], ["S", 0.7924, 0.2891, 0.0941], ["W", 0.2922, 0.9557, 0.0399], ["S", 0.9588, 0.6227, 0.9852], ["S", 0.9591, 0.6224, 0.0941], ["W", 0.1248, 0.122, 0.0397], ["S", 0.7914, 0.7882, 0.9856], ["S", 0.7922, 0.7901, 0.0941], ["W", 0.2921, 0.4566, 0.04], ["S", 0.9587, 0.1225, 0.985], ["S", 0.9584, 0.1227, 0.0938], ["W", 0.4589, 0.7893, 0.0398], ["S", 0.1259, 0.4563, 0.9852], ["S", 0.1254, 0.456, 0.0942], ["W", 0.4583, 0.2881, 0.0394], ["S", 0.1256, 0.9557, 0.9853], ["S", 0.1252, 0.9559, 0.0942], ["W", 0.625, 0.6222, 0.0401], ["S", 0.2911, 0.2898, 0.9859], ["S", 0.2919, 0.2888, 0.0941], ["W", 0.7919, 0.9561, 0.0394], ["S", 0.459, 0.6226, 0.9855], ["S", 0.4588, 0.6229, 0.0945], ["W", 0.6251, 0.122, 0.0398], ["S", 0.2923, 0.7894, 0.9853], ["S", 0.2921, 0.789, 0.0943], ["W", 0.7922, 0.456, 0.0397], ["S", 0.4588, 0.121, 0.9855], ["S", 0.4588, 0.1226, 0.0943], ["W", 0.9588, 0.7891, 0.0398], ["S", 0.6253, 0.456, 0.9853], ["S", 0.624, 0.4538, 0.0937], ["W", 0.9592, 0.2895, 0.0396], ["S", 0.625, 0.9558, 0.9851], ["S", 0.6256, 0.9561, 0.0939], ["Si", 0.8655, 0.786, 0.8188], ["O", 0.8527, 0.5976, 0.4301], ["O", 0.1336, 0.0422, 0.568], ["O", 0.8201, 0.6576, 0.3434], ["O", 0.6671, 0.5574, 0.7069], ["Si", 0.7917, 0.0213, 0.5498], ["O", 0.2118, 0.3037, 0.5754], ["O", 0.9445, 0.6696, 0.2622], ["Si", 0.3447, 0.5476, 0.6974], ["O", 0.7256, 0.7167, 0.6265], ["Si", 0.3635, 0.2058, 0.7475], ["Si", 0.6323, 0.4532, 0.2097], ["Si", 0.0787, 0.2988, 0.5492], ["O", 0.1074, 0.1004, 0.4349], ["Dy", 0.5271, 0.7396, 0.3941], ["Si", 0.6345, 0.8635, 0.8084], ["O", 0.7221, 0.0335, 0.5966], ["O", 0.0352, 0.4685, 0.3636], ["Si", 0.1807, 0.8938, 0.7933], ["O", 0.7737, 0.863, 0.5512], ["O", 0.2322, 0.4021, 0.6762], ["Si", 0.9958, 0.9395, 0.4503], ["O", 0.7636, 0.5969, 0.1836], ["Si", 0.9123, 0.1402, 0.314], ["O", 0.8681, 0.8472, 0.228], ["O", 0.2591, 0.2418, 0.7226], ["O", 0.0029, 0.5047, 0.4689], ["O", 0.4194, 0.2419, 0.8954], ["O", 0.0454, 0.1299, 0.8253], ["Si", 0.5123, 0.302, 0.6112], ["O", 0.3953, 0.7964, 0.5922], ["Si", 0.8477, 0.4603, 0.4495], ["Si", 0.866, 0.3601, 0.3569], ["O", 0.9838, 0.0964, 0.3548], ["Si", 0.4244, 0.6625, 0.7848], ["O", 0.0081, 0.0863, 0.7338], ["O", 0.0973, 0.1392, 0.6484], ["O", 0.3926, 0.4305, 0.2908], ["O", 0.8406, 0.4743, 0.5763], ["Dy", 0.5638, 0.8828, 0.6388], ["Dy", 0.6722, 0.4355, 0.7646], ["O", 0.117, 0.6344, 0.5946], ["O", 0.8489, 0.9303, 0.4634], ["Dy", 0.4307, 0.135, 0.8411], ["O", 0.374, 0.6028, 0.2479], ["O", 0.5322, 0.4498, 0.6289], ["O", 0.2744, 0.6488, 0.705], ["O", 0.5485, 0.0512, 0.1975], ["O", 0.7095, 0.596, 0.5427], ["O", 0.4056, 0.5402, 0.7495], ["O", 0.4928, 0.6417, 0.6677], ["O", 0.7948, 0.3489, 0.4067], ["O", 0.4525, 0.3059, 0.7908], ["Si", 0.8356, 0.6909, 0.229], ["O", 0.4848, 0.4523, 0.2029], ["O", 0.2659, 0.6324, 0.7946], ["O", 0.6595, 0.2357, 0.8166], ["O", 0.9471, 0.4651, 0.6559], ["O", 0.1401, 0.3873, 0.501], ["O", 0.563, 0.3231, 0.558], ["O", 0.535, 0.8228, 0.762], ["Si", 0.0473, 0.2716, 0.2254], ["O", 0.1609, 0.7742, 0.7558], ["O", 0.8635, 0.2313, 0.8696], ["Si", 0.4158, 0.5898, 0.3023], ["O", 0.023, 0.8714, 0.7994], ["O", 0.3061, 0.5748, 0.3453], ["O", 0.033, 0.2634, 0.2818], ["O", 0.7621, 0.31, 0.7165], ["Si", 0.8182, 0.6949, 0.3978], ["O", 0.3492, 0.189, 0.619], ["O", 0.9544, 0.7791, 0.5752], ["Si", 0.3627, 0.4493, 0.2354], ["O", 0.9607, 0.8458, 0.404], ["O", 0.6699, 0.6779, 0.4109], ["O", 0.7378, 0.4003, 0.4915], ["Si", 0.1753, 0.6373, 0.7495], ["O", 0.0189, 0.4984, 0.7442], ["Si", 0.8253, 0.9705, 0.2282], ["O", 0.8116, 0.0073, 0.2821], ["Si", 0.9772, 0.4853, 0.6011], ["O", 0.644, 0.9916, 0.8383], ["O", 0.645, 0.3202, 0.2094], ["O", 0.2447, 0.5761, 0.4301], ["O", 0.0068, 0.3673, 0.5802], ["O", 0.4997, 0.2245, 0.7173], ["O", 0.8025, 0.8989, 0.7955], ["O", 0.5332, 0.7037, 0.8299], ["O", 0.648, 0.9478, 0.416], ["O", 0.614, 0.2576, 0.6379], ["O", 0.8551, 0.8187, 0.8729], ["O", 0.9863, 0.2716, 0.6988], ["Si", 0.7741, 0.0239, 0.452], ["O", 0.9597, 0.1105, 0.2067], ["Si", 0.0921, 0.8931, 0.5465], ["Si", 0.1981, 0.1696, 0.604], ["O", 0.0541, 0.8866, 0.492], ["O", 0.6838, 0.9126, 0.1994], ["Si", 0.7147, 0.4499, 0.5416], ["O", 0.1639, 0.334, 0.3929], ["O", 0.958, 0.1373, 0.5419], ["O", 0.8152, 0.4274, 0.316], ["O", 0.2838, 0.0479, 0.7688], ["O", 0.9928, 0.3703, 0.2028], ["O", 0.5788, 0.0377, 0.6875], ["O", 0.7183, 0.0397, 0.5028], ["Si", 0.9332, 0.3816, 0.7029], ["O", 0.842, 0.154, 0.784], ["Si", 0.7911, 0.7392, 0.5735], ["Si", 0.2527, 0.7416, 0.5642], ["Si", 0.0408, 0.1758, 0.4044], ["O", 0.2485, 0.6612, 0.5153], ["O", 0.2234, 0.8678, 0.5505], ["Si", 0.1584, 0.533, 0.4806], ["Si", 0.9382, 0.0796, 0.7818], ["O", 0.5569, 0.7149, 0.3224], ["O", 0.9086, 0.172, 0.4318], ["Si", 0.8232, 0.5702, 0.3008], ["Si", 0.7511, 0.1627, 0.8274], ["Si", 0.613, 0.5887, 0.6599], ["O", 0.6962, 0.5554, 0.2632], ["Si", 0.1154, 0.2286, 0.6959], ["O", 0.7759, 0.628, 0.8033], ["O", 0.213, 0.3393, 0.2131], ["Si", 0.6117, 0.1945, 0.6885], ["O", 0.8258, 0.2072, 0.3382], ["Si", 0.181, 0.4844, 0.3817], ["O", 0.2648, 0.9119, 0.8397], ["H", 0.6328, 0.9667, 0.1988], ["H", 0.8948, 0.3449, 0.2041], ["H", 0.5836, 0.1536, 0.2023], ["H", 0.4609, 0.0026, 0.214], ["H", 0.839, 0.2558, 0.8989], ["H", 0.3891, 0.2952, 0.9134], ["H", 0.0203, 0.1664, 0.8518], ["H", 0.809, 0.7428, 0.8947]]}, "definitions": "The barrier for holes is the channel's valence edge less the insulator's, and that for electrons is the insulator's conduction edge less the channel's. By our own rule, the glass's valence edge passes over one filled level for every 20 anions, which in oxides usually puts it 0.2 to 0.7 eV under the highest, and with nitrogen can put it further. Its conduction edge passes over up to as many empty levels that are spread over fewer than ten atoms.", "run_times": ["r²SCAN and HSE06 on the channel in our DFT code, 2 runs (3 to 12 atoms): 22 to 28 s each on 16 vCPUs (AMD EPYC, Intel Xeon).", "melt, quench and vibrations of the glass with PET-MAD, 6 runs (115 atoms): 2,038 to 2,723 s each on 4 vCPUs (AMD EPYC).", "r²SCAN relaxation of the glass in our DFT code, 6 runs (115 atoms): 139 to 423 s each on 16 vCPUs (AMD EPYC, Intel Xeon).", "levels of the glass in our DFT code, once with HSE06 and twice with dielectric-dependent PBE0, 6 runs (115 atoms): 228 to 382 s each on 16 vCPUs (AMD EPYC, Intel Xeon).", "melt and quench of the film with PET-MAD, 16 runs (136 atoms): 993 to 2,637 s each on 4 vCPUs (AMD EPYC, Intel Xeon).", "relaxation of the sheet on the film with PET-MAD and D3, 16 runs (172 atoms): 380 to 764 s each on 4 vCPUs (AMD EPYC, Intel Xeon).", "r²SCAN+rVV10 relaxation of the stack in our DFT code, 16 runs (172 atoms): 60 to 128 s each on 16 vCPUs (AMD EPYC, Intel Xeon)."]}